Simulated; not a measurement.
{"formula": "Y3Mg3PdCuZn", "space_group": "P-6", "property": "optical response and colour of a metal", "method": {"name": "r²SCAN", "program": "dft", "known_error": "In our tests on 21 metals, its reflectance near 633 nm missed the measured one by 4 percentage points in the median, but by 19 to 28 in copper, TiN and AuAl₂, and in an earlier test by 38 in VN."}, "notes": ["The spectrum is that of independent particles, without local fields or spin–orbit coupling. The free electrons' damping isn't calculated, but taken as 0.1 eV. The transitions between bands are smeared by 0.1 eV, and their lifetimes, which would smooth peaks and dips, are left out.", "A reflectance is a flat surface's at normal incidence, and the colour is that of its mirror reflection in daylight. They and ε are means over polarisations. The film is free-standing and has that mean ε, and the sunlight is AM1.5G. The sphere is far smaller than the wavelength, and a value for a range is a mean over photon energy.", "The lowest plasmon is taken as the first energy at which ε₁ rises through zero with an ε₂ under 2, or under 5 if that zero is sharp. The strongest peak of energy loss can lie far higher. Over 8 eV ε₁ often grazes zero, so the plasmon can be many eV wide, and another zero could have counted. Its energy hasn't been tested against measurement."], "values": {"unscreened_plasma_energy_of_free_electrons_eV": 3.71, "least_unscreened_plasma_energy_over_polarisations_eV": 3.13, "polarisation_of_plasmon_and_onset": "along c", "lowest_plasmon_eV": 12.21, "interband_onset_eV": null, "reflectance_percent": {"450 nm": 55, "550 nm": 69, "633 nm": 63, "650 nm": 64}, "permittivity_at_633_nm": {"ε1": -8.6, "ε2": 18}, "interband_ε2": {"0.5 eV": 89, "0.75 eV": 49, "1 eV": 30, "1.25 eV": 24, "1.5 eV": 22, "2 eV": 18, "3 eV": 7.3, "5 eV": 6.5}, "plasmonic_quality_−ε1/ε2_at_633_nm": 0.48, "colour_CIELAB": {"L*": 85, "a*": -6, "b*": 8, "C*": 10}, "sunlight_absorbed_by_an_opaque_piece_percent": 34, "daylight_through_a_10_nm_film_percent": 28, "width_of_hyperbolic_range_eV": 0.0, "absorption_of_a_small_sphere_in_water_um2_per_um3": {"400 to 700 nm": 24, "700 to 1350 nm": 5.4}, "mean_interband_ε2_from_800_to_2500_nm": 38}, "structure": {"cell": {"a": 7.545, "c": 3.997}, "sites": [["Y", "3j", 0.3233, 0.0741, 0], ["Mg", "3k", 0.0914, 0.6632, 0.5], ["Pd", "1b", 0, 0, 0.5], ["Cu", "1c", "1/3", "2/3", 0], ["Zn", "1f", "2/3", "1/3", 0.5]], "relaxed_in": "r²SCAN", "starting_structure": "a calculated one from the Open Quantum Materials Database"}, "ground_state": {"method": "r²SCAN", "program": "dft", "energy_above_hull_meV_per_atom": 3, "magnetic_order": "none"}, "notes_on_the_results": {"notes": ["The free electrons' plasma energy is 3.71 eV (3.1 across c and 4.7 along c). The plasmon is given for light polarised along c, where the crystal conducts best. That polarisation's ε₁ first rises through zero at 4.47 eV, but with an ε₂ of 5.0 that is too damped to count as a plasmon. With such a loss a zero counts only if its width is under a fifth of its energy, and this one's width is 3.12 eV. The lowest zero that is sharp, or has little loss, is the plasmon at 12.21 eV.", "Up to 8 eV, the mean ε₂ of the transitions between bands has a local peak of 6.5 at 5.0 eV. For light polarised along c, the ε₂ of the transitions between bands is already over 1 at 0.3 eV, the lowest energy that is looked at, so no onset is given. A clear window, in which it stays under 1 just above the plasmon, is looked for only where the plasmon lies under 5 eV.", "At 633 nm, depending on the polarisation, it reflects 62% across c and 65% along c, a contrast of 3 points.", "Between 0.5 and 5 eV, a small sphere of it in water absorbs with its most prominent peak at 3.63 eV, where its cross-section for each volume is 79 μm² per μm³ and ε is −2.8 + 4.4i. The sphere's plasmon needs ε₁ near −3.5 and a small ε₂.", "From 4.29 eV to 4.73 eV, ε₁ is negative for one polarisation and positive for another. But to count as hyperbolic it has to be larger in size than ε₂ in both, and no such range is 0.05 eV wide. Within that stretch it comes nearest at 4.64 eV, where ε is −0.58 + 6.2i across c and 0.48 + 5.9i along c."]}, "run_times": {"this_property": ["r²SCAN single point with independent-particle optics (9 atoms, 396 k-points, 76 empty bands, k·p interpolation between the k-points): 32 min on 4 vCPUs (AMD EPYC)."]}}